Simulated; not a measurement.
{"step": "the O vacancy + H₂ → 2 H on its cations", "site": "a vacancy of O", "place": "1.2 Å into the amorphous In₃GaZn₂O₈ from interface 1, amorphous In₃GaZn₂O₈ under amorphous HfO₂", "stack": "amorphous HfO₂ on amorphous In₃GaZn₂O₈", "series": ["the reactions of one O vacancy (at O213, a vacancy of O) in a stack of amorphous HfO₂ on amorphous In₃GaZn₂O₈, by the reagent", "the step the O vacancy + H₂ → 2 H on its cations, at the O vacancy of amorphous In₃GaZn₂O₈ in a stack of amorphous HfO₂ on amorphous In₃GaZn₂O₈, by its depth at interface 1, amorphous In₃GaZn₂O₈ under amorphous HfO₂", "the O vacancy + H₂ → 2 H on its cations, at the vacancy that O213 leaves in a stack of amorphous HfO₂ on amorphous InGa₃Zn₂O₈, and in stacks made from the same glass, by the channel's share of In among In and Ga"], "model": "The clean cell has 260 atoms and is 11.0 × 11.0 Å in the plane. It repeats 14 Å of amorphous In₃GaZn₂O₈ and 12 Å of amorphous HfO₂, with no vacuum. The periodic stack has 14 Å of amorphous In₃GaZn₂O₈ and 12 Å of amorphous HfO₂, with two abrupt interfaces and no hydrogen. Both glasses were melted and quenched together, with walls to keep their cations from mixing, on the learned potential NEP89, and then annealed on the learned potential PET-MAD, while a restraint kept the layers from polarising along the normal. This one was chosen from 8 that r²SCAN relaxed, by their energies, gaps, built-in fields and odd coordinations. It was quenched as InGaZnO₄, and In then replaced half of the Ga, evenly in depth and on the sites with more neighbours. r²SCAN aged it by keeping whichever of 812 local disturbances lowered it, and relaxed its atoms and its period at a fixed area. The glass rearranged on that replacement, with atoms moving by up to 2.3 Å, so a site may have other neighbours than in the InGaZnO₄ stack. The disorder of so small a cell leaves a built-in field of about 0.4 V/nm in the amorphous In₃GaZn₂O₈, in r²SCAN. It is one model of many possible local structures.", "method": "Plane-wave PAW DFT in our DFT code, with waves that fade out about a cutoff of 510 eV and end at 561, the one k-point (¼, ¼, ¼) and 0.01 eV of Gaussian smearing. A model of springs sketched routes for this step, with its possible partners and the sides from which they meet. A learned potential followed those, and proposed 2 routes. The meta-GGA r²SCAN took a single point at each one's top, and relaxed the ends of each, with all atoms free in a fixed lattice. It ran a climbing-image nudged elastic band of five inner images on 2 of them, and the one with about the lowest top is given, with a preference for the named bonds and for low ends. The screened hybrid HSE06 then relaxed that route's ends and band again. The values in the double range-separated hybrid HISS are single points on HSE06's structures. The values in r²SCAN+rVV10 and the GGA RPBE are single points on r²SCAN's structures. The periodic images of each stage's fitted dipole are removed by this study's own model of layered dielectrics. Every functional's start, top and end were solved with a search for lower electronic states. This is one step at one site of one model, and another mechanism can be lower. The energies have no vibrations, tunnelling or temperature.", "known_errors": "Against 10 measured activation energies of H₂'s reaction with dangling bonds and of the H's loss, with zero-point terms, HSE06 was 0.35 eV off on average (16% of their size). That missed our marks, but beat predicting no change between like cases. The others' mean misses were: HISS 0.36 eV (17%), r²SCAN 0.39 eV (18%). At the Si and Ge of a channel, its barriers counted from H₂ in the gas were on average 0.33 eV too low (21%), and its energies to free an H atom 0.48 eV too high (18%). Some of the measured barriers count from H₂ dissolved in the oxide, which could move that first error by 0.1 eV (6%) either way. Those are all in Si, SiGe, SiC or SiO₂, and no other material's, passivant's or step's energy was checked. In 162 cases drawn at random, a wider search from another seed found a top over 0.1 eV lower in r²SCAN for 11, by up to 1.05 eV (65% of its barrier). In 124 cases, VASP's r²SCAN barrier on the same structures differed by 0.01 eV on average (0.9%). A site alone was relaxed once from the clean stack's structure, with no search for lower forms. ", "notes": ["The two paths differ in whether In15–O250 changes, so some of the functionals' spread may come from that."], "conventions": "The reaction energy is the end's less the start's. Each is this route's own local minimum, with the reactants or the products side by side, and their lowest form can lie well under it. Atoms keep their numbers in the clean stack, but for added ones and the site's own H, which follow those, and z runs across the layers. Each near atom is given in one periodic image, so a bond may cross the cell's edge. An IAO charge is an atom's charge in our DFT code's intrinsic atomic orbitals.", "bonds_in_HSE06": {"broken": ["In9–O250", "Ga20–O218", "In21–In33", "H261–H262"], "formed": ["In15–O250", "In21–H261", "In33–H262", "Zn60–H261", "Hf161–H262"]}, "barrier_eV": {"HSE06": 1.08, "HISS": 1.0, "r²SCAN": 1.17, "r²SCAN+rVV10": 1.19, "RPBE": 1.45}, "reverse_barrier_eV": {"HSE06": 1.53, "HISS": 1.66, "r²SCAN": 1.56, "r²SCAN+rVV10": 1.55, "RPBE": 1.46}, "reaction_energy_eV": {"HSE06": -0.45, "HISS": -0.67, "r²SCAN": -0.39, "r²SCAN+rVV10": -0.36, "RPBE": -0.01}, "eV over the neutral site alone and H₂ in the gas": {"start": {"HSE06": 0.4, "HISS": 0.33, "r²SCAN": 0.31, "r²SCAN+rVV10": 0.18, "RPBE": 0.77}, "top": {"HSE06": 1.49, "HISS": 1.32, "r²SCAN": 1.48, "r²SCAN+rVV10": 1.36, "RPBE": 2.22}, "end": {"HSE06": -0.05, "HISS": -0.34, "r²SCAN": -0.08, "r²SCAN+rVV10": -0.19, "RPBE": 0.76}}, "agreement_of_the_functionals": {"spread_of_the_barrier": "0.45 eV, or 42% of HSE06's barrier", "all_give_the_reaction_energy_one_sign": true}, "paths": {"HSE06": {"distance_along_it_angstrom": [0.0, 0.95, 1.94, 2.81, 4.05, 4.91, 5.79], "uncorrected_energy_eV": [0.0, 0.0, 0.22, 0.7, 1.08, 0.09, -0.46], "lengths_angstrom": {"In9–O250": [2.39, 2.95, 3.02, 3.03, 3.04, 3.03, 3.01], "In15–O250": [2.66, 2.42, 2.41, 2.36, 2.31, 2.32, 2.34], "Ga20–O218": [2.14, 2.63, 2.67, 2.68, 2.71, 2.73, 2.74], "In21–In33": [2.97, 3.02, 3.09, 3.37, 3.7, 3.7, 3.75], "In21–H261": [2.5, 2.47, 2.3, 2.17, 1.95, 1.72, 1.73], "In33–H262": [4.39, 4.38, 3.79, 3.13, 2.32, 1.74, 1.74], "Zn60–H261": [2.81, 2.76, 2.34, 2.18, 2.09, 1.98, 1.83], "Hf161–H261": [4.54, 4.55, 4.28, 3.98, 3.41, 3.53, 3.66], "Hf161–H262": [3.83, 3.83, 3.55, 3.3, 3.01, 2.77, 2.33], "H261–H262": [0.75, 0.75, 0.76, 0.77, 0.84, 1.67, 2.48]}}, "r²SCAN": {"distance_along_it_angstrom": [0.0, 0.82, 1.79, 2.85, 3.78, 4.64, 5.56], "uncorrected_energy_eV": [0.0, 0.01, 0.26, 0.88, 1.17, 0.2, -0.4], "lengths_angstrom": {"In9–O250": [2.48, 2.94, 3.02, 3.04, 3.04, 3.02, 3.0], "Ga20–O218": [2.15, 2.54, 2.6, 2.63, 2.65, 2.67, 2.68], "In21–In33": [2.97, 2.99, 3.04, 3.37, 3.61, 3.64, 3.7], "In21–H261": [2.49, 2.46, 2.3, 2.14, 1.97, 1.73, 1.74], "In33–H262": [4.39, 4.31, 3.76, 2.95, 2.34, 1.74, 1.74], "Zn60–H261": [2.82, 2.78, 2.33, 2.13, 2.04, 1.94, 1.8], "Hf161–H261": [4.54, 4.52, 4.28, 3.9, 3.48, 3.55, 3.69], "Hf161–H262": [3.82, 3.79, 3.54, 3.28, 3.05, 2.78, 2.33], "H261–H262": [0.75, 0.75, 0.76, 0.77, 0.85, 1.66, 2.5]}}}, "hydrogen's_vibrations_in_r²SCAN": {"moving_atoms_with_all_others_held": ["H261", "H262"], "harmonic_modes_per_cm": {"start": [340, 433, 453, 606, 654, 4272], "top": ["321i", 357, 843, 1122, 1253, 2544], "end": [509, 633, 645, 715, 1711, 1840], "H₂ in the gas": [4437]}, "zero_point_energy_to_add_eV": {"barrier": {"H": -0.04, "D": -0.028}, "top_over_H₂_in_the_gas": {"H": 0.1, "D": 0.07}, "reverse_barrier": {"H": 0.004, "D": 0.003}, "reaction_energy": {"H": -0.044, "D": -0.031}}}, "rates": {"about": "Estimates as (kT/h) exp(−barrier/kT), with any zero-point term above, and with no entropy or tunnelling. They are for atoms that already lie as at that end, so the supply of a reactant isn't in them. A barrier under 0.15 eV has none, nor has a path with no top between its ends, or an end that is held or that lies over a dip. The isotope ratio is from the harmonic partition functions of the modes above. An error of 0.1 eV is a factor of 18 at 125 °C, and of 6 at 400 °C.", "forward at 125 °C": {"log10_per_second": {"HSE06": -0.2, "HISS": 0.8, "r²SCAN": -1.4, "r²SCAN+rVV10": -1.6, "RPBE": -4.9}, "spread_in_decades": 5.7, "rate_over_that_with_D_for_every_moving_H": 2.1}, "forward at 400 °C": {"log10_per_second": {"HSE06": 5.4, "HISS": 6.0, "r²SCAN": 4.7, "r²SCAN+rVV10": 4.5, "RPBE": 2.6}, "spread_in_decades": 3.4, "rate_over_that_with_D_for_every_moving_H": 1.9}, "reverse at 125 °C": {"log10_per_second": {"HSE06": -6.5, "HISS": -8.1, "r²SCAN": -6.9, "r²SCAN+rVV10": -6.8, "RPBE": -5.6}, "spread_in_decades": 2.5, "rate_over_that_with_D_for_every_moving_H": 1.1}, "reverse at 400 °C": {"log10_per_second": {"HSE06": 1.7, "HISS": 0.7, "r²SCAN": 1.4, "r²SCAN+rVV10": 1.5, "RPBE": 2.2}, "spread_in_decades": 1.5, "rate_over_that_with_D_for_every_moving_H": 1.2}}, "electrons_in_HSE06": {"gap of amorphous In₃GaZn₂O₈, eV": 2.26, "start": {"iao_charges": {"H261": 0.04, "H262": 0.01, "In33": 0.69, "In21": 0.92, "Hf161": 1.57}, "localised orbitals over the valence edge of amorphous In₃GaZn₂O₈": [{"eV": 0.97, "spin": "both", "filling": 1.0, "largest_shares": {"In33": 0.26, "In21": 0.14, "O82": 0.09, "O251": 0.06}}]}, "top": {"iao_charges": {"H261": -0.06, "H262": 0.06, "In33": 0.54, "In21": 1.17, "Hf161": 1.52}, "localised orbitals over the valence edge of amorphous In₃GaZn₂O₈": [{"eV": 1.33, "spin": "both", "filling": 1.0, "largest_shares": {"In33": 0.3, "H262": 0.15, "H261": 0.08, "O114": 0.06}}]}, "end": {"iao_charges": {"H261": -0.29, "H262": -0.2, "In33": 1.02, "In21": 1.0, "Hf161": 1.55}, "localised orbitals over the valence edge of amorphous In₃GaZn₂O₈": [{"eV": -0.12, "spin": "both", "filling": 1.0, "largest_shares": {"H261": 0.17, "O85": 0.13, "O242": 0.07, "O82": 0.07}}]}}, "ends_in_HSE06": {"start": [{"atom": "H261", "bonds_angstrom": {"H262": 0.749}}, {"atom": "H262", "bonds_angstrom": {"H261": 0.749}}, {"atom": "In33", "bonds_angstrom": {"O209": 2.142, "O79": 2.184, "O114": 2.267, "O197": 2.399, "In21": 2.971}}, {"atom": "In21", "bonds_angstrom": {"O85": 2.061, "O227": 2.09, "O82": 2.212, "O237": 2.285, "In33": 2.971}}, {"atom": "Hf161", "bonds_angstrom": {"O210": 1.993, "O76": 1.999, "O72": 2.039, "O229": 2.137, "O104": 2.16}}], "end": [{"atom": "H261", "bonds_angstrom": {"In21": 1.728, "Zn60": 1.827}, "bond_angles_degrees": [145.1]}, {"atom": "H262", "bonds_angstrom": {"In33": 1.741, "Hf161": 2.327}, "bond_angles_degrees": [129.2]}, {"atom": "In33", "bonds_angstrom": {"H262": 1.741, "O209": 2.067, "O79": 2.138, "O114": 2.182, "O197": 2.227}}, {"atom": "In21", "bonds_angstrom": {"H261": 1.728, "O85": 2.073, "O237": 2.077, "O227": 2.103, "O82": 2.283}}, {"atom": "Hf161", "bonds_angstrom": {"O76": 1.962, "O72": 2.002, "O210": 2.01, "O229": 2.172, "O104": 2.2, "H262": 2.327}}]}, "near_atoms_in_HSE06_angstrom": {"start": {"H262": [0.25, -0.93, 1.9], "H261": [0.89, -1.32, 1.89], "In21": [0.21, -1.48, -0.52], "Zn60": [0.95, 1.41, 1.24], "O72": [-0.86, 1.14, 1.66], "In33": [-0.33, 1.04, -1.98], "O82": [2.07, -0.76, -1.49], "O259": [2.01, 2.12, -0.31], "Hf161": [-2.69, 1.25, 0.78], "O85": [-1.15, -2.64, 0.5], "O109": [2.65, 0.64, 1.96], "O76": [-3.64, -0.43, 0.27], "O251": [-2.2, -1.29, -2.24], "O227": [0.31, -2.74, -2.18], "O79": [1.5, 1.78, -2.92], "O237": [1.81, -2.88, 0.33], "O114": [-0.37, 3.28, -1.63], "O197": [0.23, -0.42, -3.8], "Ga20": [1.68, -1.62, -3.26], "O104": [-3.45, 1.54, -1.22], "O229": [-2.98, 0.52, 2.77], "Ga19": [-3.7, -0.24, -1.92], "O255": [0.54, 0.37, 4.13], "In15": [3.48, -2.09, -0.71], "Zn57": [-0.61, -3.6, 2.03], "O209": [-1.55, 1.72, -3.61], "O73": [-1.27, -2.38, 3.56], "O190": [1.92, -2.03, 3.92], "Hf171": [3.52, -0.59, 3.23], "O210": [-3.82, 2.63, 1.67], "Hf168": [0.14, -1.51, 4.85], "In34": [-0.86, 3.85, -3.66], "O218": [3.61, -2.42, -2.81], "O250": [-5.27, -1.23, -1.84], "Zn55": [5.47, 0.0, 0.85], "In9": [4.78, -0.6, -3.95]}, "top, those over 0.1 Å from the start": {"H262": [0.0, 0.0, 0.0], "H261": [0.38, -0.35, 0.67], "In21": [0.52, -2.0, -0.36], "Zn60": [0.99, 1.53, 1.37], "O72": [-0.81, 1.23, 1.74], "In33": [-0.57, 1.18, -1.92], "O82": [2.03, -0.94, -1.53], "Hf161": [-2.6, 1.32, 0.76], "O85": [-1.08, -2.76, 0.57], "O76": [-3.37, -0.43, 0.36], "O79": [1.4, 1.74, -2.89], "O237": [2.12, -3.03, 0.36], "O114": [-0.38, 3.38, -1.67], "O197": [0.1, -0.4, -3.86], "Ga20": [1.45, -1.56, -3.3], "Ga19": [-3.73, -0.25, -1.82], "In15": [3.71, -2.03, -0.74], "Zn57": [-0.57, -3.68, 2.14], "O209": [-1.66, 1.79, -3.67], "O218": [4.02, -2.33, -2.84], "O250": [-5.18, -1.27, -1.29], "Zn55": [5.63, -0.12, 0.8], "In9": [4.72, -0.61, -4.05]}, "end, those over 0.1 Å from the start": {"H262": [-0.96, 0.57, -0.67], "H261": [0.54, -0.54, 0.96], "In21": [0.48, -1.81, -0.21], "Zn60": [1.0, 1.2, 1.27], "O72": [-0.84, 1.3, 1.7], "In33": [-0.47, 1.22, -2.2], "O82": [2.07, -0.87, -1.56], "O85": [-1.12, -2.95, 0.44], "O76": [-3.39, -0.45, 0.35], "O237": [2.08, -3.04, 0.3], "O197": [0.05, -0.3, -3.75], "Ga20": [1.42, -1.52, -3.24], "Ga19": [-3.74, -0.25, -1.81], "In15": [3.66, -2.04, -0.75], "Zn57": [-0.61, -3.72, 2.09], "O209": [-1.68, 1.91, -3.74], "In34": [-0.88, 4.0, -3.7], "O218": [4.01, -2.33, -2.86], "O250": [-5.22, -1.25, -1.32], "Zn55": [5.59, -0.12, 0.77], "In9": [4.69, -0.61, -4.05]}}, "other_routes_in_r²SCAN": ["Its top lies 0.11 eV over the given one's."], "run_times": ["r²SCAN relaxation in our DFT code (260 atoms): 135 s on 16 vCPUs (AMD EPYC).", "r²SCAN single point with a search for lower states in our DFT code, 5 runs (259 to 261 atoms): 209 to 509 s each on 32 vCPUs (AMD EPYC, Intel Xeon).", "sketches of the reaction's routes from a model of springs: 5 s on 2 vCPUs (AMD EPYC).", "searches for saddles and their ends with a learned potential, and not DFT (261 atoms): 64 s on one shared H100.", "r²SCAN single point in our DFT code, 2 runs (261 atoms): 93 to 142 s each on 16 vCPUs (AMD EPYC).", "r²SCAN relaxation of a reaction's end in our DFT code, 5 runs (259 to 261 atoms): 284 to 362 s each on 16 vCPUs (AMD EPYC, Intel Xeon).", "r²SCAN elastic band in our DFT code, 2 runs (261 atoms): 1,037 to 1,114 s each on 32 vCPUs (AMD EPYC).", "HSE06 relaxation in our DFT code (260 atoms): 35 s on one H200.", "HSE06 single point with a search for lower states in our DFT code (260 atoms): 1,199 s on 32 vCPUs (AMD EPYC).", "HSE06 relaxation of a reaction's end in our DFT code, 3 runs (259 to 261 atoms): 22 to 27 s each on one H200.", "HSE06 elastic band in our DFT code (261 atoms): 170 s on one H100.", "HSE06 single point with a search for lower states in our DFT code, 3 runs (259 to 261 atoms): 63 to 68 s each on one H200.", "HSE06 single point with a search for lower states in our DFT code (261 atoms): 64 s on one H100.", "HISS single point with a search for lower states in our DFT code, 4 runs (259 to 261 atoms): 89 to 125 s each on one H200.", "HISS single point with a search for lower states in our DFT code (260 atoms): 1,479 s on 32 vCPUs (AMD EPYC).", "RPBE single point with a search for lower states in our DFT code, 5 runs (259 to 261 atoms): 125 to 149 s each on 32 vCPUs (AMD EPYC).", "r²SCAN+rVV10 single point with a search for lower states in our DFT code, 5 runs (259 to 261 atoms): 152 to 417 s each on 32 vCPUs (AMD EPYC).", "r²SCAN displacements of hydrogen in our DFT code, 3 runs (261 atoms): 640 to 856 s each on 16 vCPUs (AMD EPYC, Intel Xeon)."]}